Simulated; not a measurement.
{"formula": "PbSeO3", "space_group": "P2_1/m", "property": "lattice thermal conductivity", "of": {"temperature_K": 600}, "method": {"name": "the phonons' Boltzmann equation with three-phonon, four-phonon and isotope scattering, and wave-like tunnelling between branches, on forces from r²SCAN+rVV10", "program": "The DFT code, phono3py 4.13 and FourPhonon 1.3, with our own scripts for the force constants", "known_error": "In our tests near 300 K, some in PBEsol, crystals that were too anharmonic for this method or had imaginary modes came out at 0.3 to 4 times the measured value."}, "notes": ["An element's sites are numbered in the order in which the structure lists them.", "Wavevectors q are in the reciprocal axes of the conventional cell.", "The vibrations are calculated without spin–orbit coupling, which can shift them with such heavy atoms.", "The remaining notes are on the crystal's structure and ground state.", "The gap in r²SCAN+rVV10 is typically 20 to 30% too narrow, by our tests.", "With spin–orbit coupling a gap in r²SCAN+rVV10 is usually too narrow, so it needn't be nearer the real one than the gap without."], "caution": "Some of these results are doubtful; see the notes after them.", "values": {"conductivity_W_per_m_K": null}, "structure": {"cell": {"a": 4.532, "b": 5.485, "c": 6.51, "beta": 106.22}, "sites": [["Pb", "2e", 0.1378, 0.25, 0.3003], ["Se", "2e", 0.4132, 0.25, 0.8399], ["O", "2e", 0.7975, 0.25, 0.8765], ["O", "4f", 0.2969, 0.0125, 0.6654]], "relaxed_in": "r²SCAN+rVV10", "starting_structure": "a measured one from the Crystallography Open Database"}, "ground_state": {"method": "r²SCAN+rVV10", "program": "dft", "energy_above_hull_meV_per_atom": 0, "magnetic_order": "none"}, "notes_on_the_results": {"notes": ["The conductivity isn't settled, since at 600 K the calculated widths of its phonons are on average 38.2% of their frequencies, counting none as over 100%, and we trust this perturbation theory only up to 8%. Without four-phonon scattering, whose calculated rates are unsure once they are so high, the mean width would be 16.8%. The fitted force constants give no imaginary phonon.", "The solution itself came to 0.70 W/(m K), as a mean over directions. That and the figures below may be far off, and count as no values. In our tests, crystals that were too anharmonic mostly came out at 0.4 to 0.9 times their measured conductivities, but CuI at 4 times. The force constants were fitted to the forces in 142 randomly displaced supercells, with Born charges found by perturbation theory with r²SCAN.", "By direction, the solution came to 0.69 W/(m K) along a, 0.80 along b and 0.50 along c, and its principal values are 0.44, 0.80 and 0.86. The lowest lies 23° from c.", "The heat capacity is 2.50 MJ/(m³ K). In displacements as large as classical thermal motion's, the cubic forces are 22% of the harmonic ones. The strongest bonds set that figure, which says little of a loosely held atom. Over all the modes, most of which carry little heat, the phonons' widths are on average 38.2% of their frequencies, and would be 16.8% without four-phonon scattering. Four-phonon collisions make 44% of the scattering of those that carry the heat.", "Half of the heat is carried by phonons below 93 cm⁻¹, and nine tenths below 686, in a spectrum that reaches 806 and whose widest gap runs from 484 to 659. Half is carried by free paths of over 0.41 nm, in modes that hold 3.6% of the heat capacity. Half is carried by phonons that are faster than 1.7 km/s, and half by those that live longer than 0.27 ps. These medians follow whichever modes still carry the heat, so more scattering can raise them.", "By frequency, in steps of 100 cm⁻¹ from zero, the shares of the heat are 51, 13, 2, 9, 14, 0, 3 and 8%. By branch, counted from the lowest at each wavevector, the first 6 carry 5, 21, 14, 2, 2 and 2%, and the other 24 together 53%.", "These are the 8 modes with the largest shares of the heat on this mesh of 891 wavevectors, each with its number of equivalent wavevectors, its frequency, speed and lifetime, and their joint share: branch 2 at q = (0, 0, 1/9), ×2, 11 cm⁻¹, 1.9 km/s, 17 ps, 3.1%; branch 3 at q = (0, 0, 1/9), ×2, 22 cm⁻¹, 3.7 km/s, 4.1 ps, 2.9%; branch 2 at q = (1/11, 0, 0), ×2, 14 cm⁻¹, 2.0 km/s, 9.9 ps, 2.5%; branch 3 at q = (1/11, 0, −1/9), ×2, 26 cm⁻¹, 3.2 km/s, 3.5 ps, 2.1%; branch 3 at q = (1/11, 0, 0), ×2, 26 cm⁻¹, 3.8 km/s, 2.5 ps, 2.1%; branch 2 at q = (1/11, 0, −1/9), ×2, 12 cm⁻¹, 1.7 km/s, 12 ps, 2.0%; branch 3 at q = (0, 1/9, 0), ×2, 25 cm⁻¹, 3.3 km/s, 2.6 ps, 1.8%; branch 3 at q = (0, 1/9, 1/9), ×4, 30 cm⁻¹, 3.3 km/s, 1.6 ps, 1.8%. The modes nearest Γ also stand for the longer waves that the mesh misses, so their shares, and those of the lowest frequencies, depend on the mesh. The four-phonon rates are sampled at random, so the lifetime and share of a mode that is scattered mostly that way can be far off.", "It would be 30% higher without four-phonon scattering, the same with one isotope of each element, and the same by relaxation times. Tunnelling between modes gives 74% of it, or 0.52 W/(m K), which is left out of the shares of the heat above. Our own correction for the longest sound waves, which phono3py's mesh samples poorly, gives 3% of the conductivity. In grains of 100 nm, whose walls scatter every phonon, it is 0.69 W/(m K), or 99% as much. That includes 0.52 W/(m K) of tunnelling, which was calculated again with the walls' scattering added to the modes' widths. Of the heat in those grains, tunnelling aside, half is carried below 102 cm⁻¹ and nine tenths below 689, and the lowest three branches carry 39%. With tunnelling, the conductivity within such a grain is 0.68 W/(m K) along a, 0.80 along b and 0.49 along c. Tunnelling isn't calculated again for the mean values without four-phonon scattering and with one isotope of each element, but is held at 0.52 W/(m K).", "By the fitted force constants, the lowest optical mode at Γ is 55 cm⁻¹, moving the atoms mostly along b, with 89% of its kinetic energy on Pb; and the lowest mode of the waves that double the cell, at q = (1/2, 0, 0), is 14 cm⁻¹, moving the atoms mostly along b, with 43% of its kinetic energy on O (25% on O1 and 19% on O2), 40% on Pb and 16% on Se. Under 40 cm⁻¹ the fit can be off by tens of cm⁻¹, and can hide a weak instability. A mode can be low because its atoms are heavy, so these shares needn't show which atom is held most loosely.", "At 600 K its phonons are strongly damped. Heat then also shifts their frequencies, which is left out, and can change the value by a third or more.", "A separate calculation of its harmonic spectrum, by frozen waves, found no imaginary mode at its own wavevectors."]}, "run_times": {"this_property": ["Drawing of randomly displaced supercells: 2 s on 4 vCPUs (AMD EPYC).", "r²SCAN+rVV10 single point, 68 runs: from 10 s (30 atoms, 6 k-points) to 21 s (50 atoms, 4 k-points) on 4 vCPUs (AMD EPYC), summing to 17 min.", "r²SCAN+rVV10 single point, 78 runs: from 6 s (40 atoms, 2×2×2 k-mesh) to 16 s (50 atoms, 2×2×2 k-mesh) on 16 vCPUs (AMD EPYC), summing to 12 min.", "r²SCAN DFPT permittivity and Born charges with their ground state (10 atoms, 60 k-points, further k-points of its own for the field's response): 8 s on 16 vCPUs (AMD EPYC).", "phono3py and FourPhonon, phonon Boltzmann transport with three-phonon scattering and randomly sampled four-phonon processes, after a fit of force constants to given forces (10 atoms, 891 three-phonon q-points): 3.9 min on 16 vCPUs (Intel Xeon).", "Together these used 5.4 vCPU-hours."]}}